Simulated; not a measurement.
{"formula": "CaPd5Sn", "space_group": "P4/mmm", "property": "Bader charges", "method": {"name": "r²SCAN, with Bader's analysis of the density", "program": "our DFT code", "known_error": "In our tests on over 100 crystals, our DFT code's and VASP's mean charges of an element differed by 0.01 e in the median, and by about 0.3 e at most, in perchlorates, where our DFT code's match a calculation with all the electrons."}, "notes": ["Sites are numbered by element in the order of the structure's list, and are given only where an element's atoms differ by 0.05 e or more.", "A Bader charge is not an oxidation state: in a salt it's usually smaller, and in an alloy it also counts how the atoms share the space.", "Our own script averages the atoms' charges, and gives any maximum of the density on a bond between two like atoms of a non-metal or metalloid to those atoms.", "Electrons between the atoms, as in an electride, count as an atom's unless the density has a maximum there.", "The values leave out spin–orbit coupling."], "values": {"mean_charges_e": {"Ca": 1.33, "Pd": -0.43, "Sn": 0.82}, "charges_of_unlike_sites_e": {"Pd1": -0.49, "Pd2": -0.42}, "mean_basin_volumes_Å3": {"Ca": 11.5, "Pd": 19.6, "Sn": 16.5}}, "structure": {"cell": {"a": 4.108, "c": 7.459}, "sites": [["Ca", "1a", 0, 0, 0], ["Pd", "1c", 0.5, 0.5, 0], ["Pd", "4i", 0, 0.5, 0.2776], ["Sn", "1d", 0.5, 0.5, 0.5]], "relaxed_in": "r²SCAN", "starting_structure": "a calculated one from the Alexandria database"}, "ground_state": {"method": "r²SCAN", "program": "our DFT code", "energy_above_hull_meV_per_atom": 87, "magnetic_order": "none"}, "run_times": {"this_property": ["Our DFT code, r²SCAN single point with Bader charges (7 atoms, 720 k-points): 32 s on 4 vCPUs (Intel Xeon)."]}}